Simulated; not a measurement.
{"formula": "Ag2Ga2TeSe3", "space_group": "C2", "property": "point defect", "of": {"defect": "Ga on Ag's site"}, "method": {"name": "HSE06 supercell at one k-point, with the atoms held where r²SCAN+rVV10 left them after a search in PBEsol, and corrected for its size", "program": "VASP 6.6.1, with our DFT code for the band gap and the permittivities, and pydefect 0.10.1 for the correction", "known_error": "This sort of defect wasn't checked systematically, but donors' levels deeper than 0.1 eV were 0.3 eV from measured ones on average, and anion vacancies' 0.5 eV."}, "notes": ["Charges from +2 to 0 were calculated, in a supercell of 48 atoms whose images lie 11.1 Å apart. There, at one mean-value k-point, away from Γ, VASP relaxed ten defect structures with PBEsol, and then, with r²SCAN+rVV10, the best at each charge that the defect held. A relaxation stops, often at its first step in the second functional, once it is predicted to gain under 4 meV more in the first or 8 meV in the second, and that gain is counted. One that runs out of steps may have up to 50 meV left. The size correction (after Kumagai and Oba) uses a static permittivity of 10.8 to 11.1 by axis.", "The remaining notes are on the crystal's structure and ground state.", "r²SCAN+rVV10 puts Cu's and Ag's filled d levels too high, so such a compound's gap is typically 0.6 to 1.1 eV too narrow, and can close."], "caution": "Some of these results are doubtful; see the notes after them.", "structure": {"cell": {"a": 12.629, "b": 6.01, "c": 6.144, "beta": 117.71}, "sites": [["Ag", "4c", 0.1343, 0, 0.8754], ["Ga", "4c", 0.1276, 0.4748, 0.3867], ["Te", "2a", 0, 0.7146, 0], ["Se", "2b", 0, 0.2561, 0.5], ["Se", "4c", 0.251, 0.2306, 0.286]], "relaxed_in": "r²SCAN+rVV10", "starting_structure": "a calculated one from the Materials Project"}, "values": {"host_band_gap_eV": 1.37, "stable_charges": [2, 0], "further_charges_may_be_stable": true, "transition_levels": [{"charges": "+2/0", "above_valence_band_eV": 0.9, "below_conduction_band_eV": 0.47}]}, "ground_state": {"method": "r²SCAN+rVV10", "program": "our DFT code", "energy_above_hull_meV_per_atom": 12, "magnetic_order": "none"}, "notes_on_the_results": {"notes": ["VASP then ran HSE06 on four of the defect's structures and on the perfect cell, with the atoms held. Those are the states that were stable in r²SCAN or might become so, and the hybrid hasn't tested any other charge. The valence-band top is the perfect cell's highest level, moved by r²SCAN's step from its k-point to the true top, and the gap of 1.4 eV is HSE06's by our DFT code. These values leave out spin–orbit coupling, which narrows the ground state's gap by 0.07 eV.", "As the Fermi level rises through the gap, the defect's charge goes from +2 to 0. (+2/0) lies 0.90 eV above the valence-band top and 0.47 eV below the conduction-band bottom. It takes more than one electron at once, but there the charge +1 lies 0.06 eV higher, so near that a negative U isn't shown. No negative state was found to be stable in the gap.", "Counting from the valence-band top, the study from r²SCAN+rVV10's energies, in the same gap, has (+2/0) at 0.82 eV.", "At a charge of +2, it has 3 Se at 2.48 to 2.51 Å and 1 Te at 2.63 Å, where Ag had 3 Se at 2.64 Å and 1 Te at 2.76 Å. At a charge of 0, it has 3 Se at 2.78 Å, 1 Ag at 2.97 Å, 1 Te at 3.24 Å and 1 Ga at 3.38 Å, where Ag had 3 Se at 2.64 Å and 1 Te at 2.76 Å, and lies 0.9 Å off the site.", "No run was made at a negative charge, since the search stops where PBEsol shows no level of the defect's own for more electrons, so such a state isn't ruled out.", "Places off the site weren't searched at a charge of +2, and so small an ion may lie lower at one. Only the nearest neighbours are listed, so longer bonds may be left out."]}, "run_times": {"this_property": ["Our DFT code, r²SCAN single point, 2 runs (8 atoms): 11 s (48 k-points) and 19 s (200 k-points) on 4 vCPUs.", "Our DFT code, r²SCAN single point with band energies, 3 runs (8 atoms): from 8 s (120 k-points, bands at 5 k-points) to 81 s (120 k-points, bands at 194 k-points) on 4 vCPUs, summing to 1.7 min.", "Our DFT code, HSE06 single point with band energies (8 atoms, 75 k-points, bands at 2 k-points): 1.7 min on 16 vCPUs (AMD EPYC).", "Our DFT code, r²SCAN DFPT Γ-point phonons, permittivity and Born charges with their ground state (8 atoms, 120 k-points, 7×7×7 k-mesh for the density and further k-points of its own for the field's response): 2.9 min on 16 vCPUs (AMD EPYC).", "pydefect, finite-size charge corrections, 13 runs: 2 to 4 s each on 4 vCPUs, summing to 29 s.", "Its runs, timed or not, include those on the perfect crystal, and the semilocal search for the defect's structures."]}}